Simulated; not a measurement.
{"formula": "YPdSb", "space_group": "F-43m", "property": "point defect", "of": {"defect": "Sb vacancy"}, "method": {"name": "HSE06 supercell at one k-point, with the atoms held where r²SCAN left them after a search in PBEsol, and corrected for its size", "program": "VASP 6.6.1, with our DFT code for the band gap and the permittivities, our DFT code for the step to the valence-band top, and pydefect 0.10.1 for the correction", "known_error": "This sort of defect wasn't checked systematically, but donors' levels deeper than 0.1 eV were 0.3 eV from measured ones on average, and anion vacancies' 0.5 eV. Any check of this hybrid's levels against measurement, here or in the notes, used r²SCAN's step from the supercell's highest filled level to the valence-band top. None was repeated with the hybrid's own step, which is used here. That step is calculated in our DFT code, and is taken to be the same in VASP."}, "notes": ["Charges from +3 to −1 were calculated, in a supercell of 48 atoms whose images lie 11.4 Å apart. There, at one mean-value k-point, away from Γ, VASP relaxed twelve defect structures with PBEsol, and then, with r²SCAN, the best at each charge that the defect held. A relaxation stops, often at its first step in the second functional, once it is predicted to gain under 4 meV more in the first or 8 meV in the second, and that gain is counted. One that runs out of steps may have up to 50 meV left. The size correction (after Kumagai and Oba) uses a static permittivity of 18.0.", "This method has missed carriers that trap themselves on low-spin Co in its oxides, so it may miss one on Pd here, and a level near a band edge may in truth be deeper."], "caution": "Some of these results are doubtful; see the notes after them.", "values": {"host_band_gap_eV": 0.43, "stable_charges": [1, 0], "transition_levels": [{"charges": "+1/0", "above_valence_band_eV": null, "below_conduction_band_eV": null}]}, "structure": {"cell": {"a": 6.575}, "sites": [["Y", "4a", 0, 0, 0], ["Pd", "4c", 0.25, 0.25, 0.25], ["Sb", "4b", 0.5, 0.5, 0.5]], "relaxed_in": "r²SCAN", "starting_structure": "a calculated one from the Materials Project"}, "ground_state": {"method": "r²SCAN", "program": "our DFT code", "energy_above_hull_meV_per_atom": 0, "magnetic_order": "none"}, "notes_on_the_results": {"notes": ["VASP then ran HSE06 on two of the defect's structures and on the perfect cell, with the atoms held. Those are the states that were stable in r²SCAN or might become so, and the hybrid hasn't tested any other charge. The valence-band top is the perfect cell's highest level, moved by HSE06's own step from its k-point to the true top, and the gap of 0.4 eV is HSE06's by our DFT code. These values leave out spin–orbit coupling, which narrows the ground state's gap by 0.08 eV. The step from the perfect cell's highest filled level to the valence-band top is 0.70 eV, by two HSE06 runs in our DFT code on r²SCAN's structures: the perfect supercell at its one k-point, and the crystal's own cell on a k-mesh. Having only one k-point shifts that level, usually downwards through the exact exchange, and counting the step from it cancels that error.", "A carrier is widely spread in the hybrid. In so small a cell its exchange with itself and the size correction then make its level too deep, so that isn't settled.", "As the Fermi level rises through the gap, the defect's charge goes from +1 to 0. (+1/0) isn't settled, and came out 0.23 eV above the valence-band top and 0.20 eV below the conduction-band bottom. No negative state was found to be stable in the gap.", "Counting from the valence-band top, the study from r²SCAN's energies, in the same gap, has (+1/0) at 0.21 eV.", "At a charge of +1, its 4 nearest Pd (at first 2.85 Å away) move about 0.15 Å outwards, and its 6 nearest Y (at first 3.29 Å away) move by under 0.05 Å on average. At a charge of 0, with one unpaired electron and 56% of the atoms' spin on six Y and one Pd, its 4 nearest Pd (at first 2.85 Å away) move about 0.15 Å outwards, and its 6 nearest Y (at first 3.29 Å away) move about 0.05 Å inwards.", "At a charge of 0 a carrier has a wide orbital, which in so small a cell gains up to 0.12 eV too much by exchange with itself, so it may be bound that much less.", "The remaining notes are on the crystal's structure and ground state.", "Without spin–orbit coupling, a narrow gap in r²SCAN of a compound of Sb, Te, Hg or Tl can be too wide as well as too narrow."]}, "run_times": {"this_property": ["Our DFT code, r²SCAN single point (3 atoms, 5×5×5 k-mesh): 2 s on 4 vCPUs (AMD EPYC 9R45).", "Our DFT code, HSE06 single point with band energies (3 atoms, 6×6×6 k-mesh, bands at 1 k-point): 12 s on 16 vCPUs (AMD EPYC).", "Our DFT code, r²SCAN single point with band energies (3 atoms, 7×7×7 k-mesh, bands at 4 k-points): 3 s on 4 vCPUs (AMD EPYC).", "Our DFT code, r²SCAN DFPT Γ-point phonons, permittivity and Born charges with their ground state (3 atoms, 7×7×7 k-mesh, further k-points of its own for the field's response): 26 s on 4 vCPUs (AMD EPYC).", "pydefect, finite-size charge corrections, 16 runs: 2 to 3 s each on 4 vCPUs, summing to 33 s.", "Our DFT code, HSE06 single point of the perfect supercell for the step to the valence-band top (48 atoms, 1 k-point): 38 s on 16 vCPUs (Intel Xeon).", "Our DFT code, HSE06 single point with band edges for the step to the valence-band top (3 atoms, 392 k-points): 23 s on 16 vCPUs (Intel Xeon).", "Its runs, timed or not, include those on the perfect crystal, and the semilocal search for the defect's structures."]}}